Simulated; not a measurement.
{"formula": "BaGd2PdO5", "space_group": "P4/mbm", "property": "shifts of the vibrations at Γ with pressure", "method": {"name": "harmonic modes at Γ, from force constants by displacements in r²SCAN, in cells with 2% less and more volume, with the shape and atoms relaxed, in the same magnetic order", "program": "The DFT code, with our own scripts for the modes and their slopes", "known_error": "We haven't tested a magnet's slopes against measurement, but in 14 insulators without moments, half of 62 measured slopes, all under 10 cm⁻¹ per GPa, were met within 0.4."}, "notes": ["A Grüneisen parameter is −d ln ν/d ln V, and a slope is that times the frequency over the bulk modulus, both at zero pressure and 0 K.", "In our tests, two codes' Grüneisen parameters differed by up to 0.15 for lines above 170 cm⁻¹, and mostly by up to 0.4 for those from 90 to 150, and none under 90 was compared. For a line near 90 cm⁻¹ that pressure softens fast, they were −5.9 and −4.4.", "Polar modes are taken at their transverse frequencies.", "The remaining notes are on the crystal's structure and ground state.", "The gap in r²SCAN is typically 20 to 30% too narrow, by our tests.", "r²SCAN can choose the wrong magnetic order, or give one to a crystal that really has none."], "values": {"highest_mode_slope_cm-1_per_GPa": 5.8, "highest_mode_gruneisen_parameter": 1.18, "least_gruneisen_parameter_of_modes_from_50_cm-1": 0.63, "modes": [{"frequency_cm-1": 71, "symmetry": "B1g", "allowed_in": "Raman", "gruneisen_parameter": 4.2, "slope_cm-1_per_GPa": 2.1, "kinetic_energy_and_motion": "Gd 100%"}, {"frequency_cm-1": 87, "symmetry": "A1u", "allowed_in": "neither Raman nor infrared", "gruneisen_parameter": 3.3, "slope_cm-1_per_GPa": 2.0, "kinetic_energy_and_motion": "Ba 99%"}, {"frequency_cm-1": 91, "symmetry": "Eu", "allowed_in": "infrared", "gruneisen_parameter": 1.9, "slope_cm-1_per_GPa": 1.2, "kinetic_energy_and_motion": "Ba 81%"}, {"frequency_cm-1": 91, "symmetry": "A2u", "allowed_in": "infrared", "gruneisen_parameter": 4.0, "slope_cm-1_per_GPa": 2.6, "kinetic_energy_and_motion": "Ba 73%"}, {"frequency_cm-1": 96, "symmetry": "Eu", "allowed_in": "infrared", "gruneisen_parameter": 2.6, "slope_cm-1_per_GPa": 1.8, "kinetic_energy_and_motion": "Ba 71%, Gd 28%"}, {"frequency_cm-1": 109, "symmetry": "B1u", "allowed_in": "neither Raman nor infrared", "gruneisen_parameter": 1.9, "slope_cm-1_per_GPa": 1.5, "kinetic_energy_and_motion": "Gd 98%"}, {"frequency_cm-1": 111, "symmetry": "Eg", "allowed_in": "Raman", "gruneisen_parameter": 3.4, "slope_cm-1_per_GPa": 2.7, "kinetic_energy_and_motion": "Gd 84%, O 16%"}, {"frequency_cm-1": 128, "symmetry": "Eu", "allowed_in": "infrared", "gruneisen_parameter": 3.5, "slope_cm-1_per_GPa": 3.1, "kinetic_energy_and_motion": "Pd 49%, Ba 18%, O 17%; shifts PdO₄ groups"}, {"frequency_cm-1": 135, "symmetry": "A1u", "allowed_in": "neither Raman nor infrared", "gruneisen_parameter": 2.9, "slope_cm-1_per_GPa": 2.8, "kinetic_energy_and_motion": "O 100%"}, {"frequency_cm-1": 143, "symmetry": "Eu", "allowed_in": "infrared", "gruneisen_parameter": 2.6, "slope_cm-1_per_GPa": 2.6, "kinetic_energy_and_motion": "Gd 63%, Pd 28%"}, {"frequency_cm-1": 148, "symmetry": "A1g", "allowed_in": "Raman", "gruneisen_parameter": 2.4, "slope_cm-1_per_GPa": 2.5, "kinetic_energy_and_motion": "Gd 100%"}, {"frequency_cm-1": 157, "symmetry": "A2g", "allowed_in": "neither Raman nor infrared", "gruneisen_parameter": 2.9, "slope_cm-1_per_GPa": 3.2, "kinetic_energy_and_motion": "Gd 85%, O 15%"}, {"frequency_cm-1": 160, "symmetry": "Eg", "allowed_in": "Raman", "gruneisen_parameter": 3.4, "slope_cm-1_per_GPa": 3.8, "kinetic_energy_and_motion": "O 84%, Gd 16%; turns PdO₄ groups"}, {"frequency_cm-1": 168, "symmetry": "B1u", "allowed_in": "neither Raman nor infrared", "gruneisen_parameter": 1.9, "slope_cm-1_per_GPa": 2.3, "kinetic_energy_and_motion": "Pd 71%, O 28%; shifts PdO₄ groups"}, {"frequency_cm-1": 186, "symmetry": "Eu", "allowed_in": "infrared", "gruneisen_parameter": 2.09, "slope_cm-1_per_GPa": 2.8, "kinetic_energy_and_motion": "Pd 40%, Gd 33%, O 20%; shifts PdO₄ groups"}, {"frequency_cm-1": 202, "symmetry": "A2u", "allowed_in": "infrared", "gruneisen_parameter": 1.92, "slope_cm-1_per_GPa": 2.8, "kinetic_energy_and_motion": "Pd 35%, Gd 33%, O 29%"}, {"frequency_cm-1": 223, "symmetry": "Eu", "allowed_in": "infrared", "gruneisen_parameter": 1.84, "slope_cm-1_per_GPa": 2.9, "kinetic_energy_and_motion": "O 74%, Pd 23%; bends PdO₄ groups"}, {"frequency_cm-1": 223, "symmetry": "B2g", "allowed_in": "Raman", "gruneisen_parameter": 1.35, "slope_cm-1_per_GPa": 2.1, "kinetic_energy_and_motion": "Gd 98%"}, {"frequency_cm-1": 226, "symmetry": "B1g", "allowed_in": "Raman", "gruneisen_parameter": 2.22, "slope_cm-1_per_GPa": 3.6, "kinetic_energy_and_motion": "O 100%; turns PdO₄ groups"}, {"frequency_cm-1": 239, "symmetry": "B2u", "allowed_in": "neither Raman nor infrared", "gruneisen_parameter": 1.94, "slope_cm-1_per_GPa": 3.3, "kinetic_energy_and_motion": "O 100%; bends PdO₄ groups"}, {"frequency_cm-1": 248, "symmetry": "Eg", "allowed_in": "Raman", "gruneisen_parameter": 1.63, "slope_cm-1_per_GPa": 2.9, "kinetic_energy_and_motion": "O 100%; turns PdO₄ groups"}, {"frequency_cm-1": 277, "symmetry": "A2u", "allowed_in": "infrared", "gruneisen_parameter": 0.75, "slope_cm-1_per_GPa": 1.5, "kinetic_energy_and_motion": "O 83%"}, {"frequency_cm-1": 295, "symmetry": "A2g", "allowed_in": "neither Raman nor infrared", "gruneisen_parameter": 0.99, "slope_cm-1_per_GPa": 2.1, "kinetic_energy_and_motion": "O 85%, Gd 15%; turns PdO₄ groups"}, {"frequency_cm-1": 320, "symmetry": "Eu", "allowed_in": "infrared", "gruneisen_parameter": 1.49, "slope_cm-1_per_GPa": 3.4, "kinetic_energy_and_motion": "O 91%; bends PdO₄ groups"}, {"frequency_cm-1": 333, "symmetry": "Eu", "allowed_in": "infrared", "gruneisen_parameter": 1.75, "slope_cm-1_per_GPa": 4.1, "kinetic_energy_and_motion": "O 87%; stretches Gd–O"}, {"frequency_cm-1": 352, "symmetry": "B1u", "allowed_in": "neither Raman nor infrared", "gruneisen_parameter": 0.63, "slope_cm-1_per_GPa": 1.6, "kinetic_energy_and_motion": "O 85%; bends PdO₄ groups"}, {"frequency_cm-1": 355, "symmetry": "A2u", "allowed_in": "infrared", "gruneisen_parameter": 0.78, "slope_cm-1_per_GPa": 1.9, "kinetic_energy_and_motion": "O 77%, Pd 23%; bends PdO₄ groups"}, {"frequency_cm-1": 357, "symmetry": "A1u", "allowed_in": "neither Raman nor infrared", "gruneisen_parameter": 1.02, "slope_cm-1_per_GPa": 2.6, "kinetic_energy_and_motion": "O 100%"}, {"frequency_cm-1": 377, "symmetry": "A1g", "allowed_in": "Raman", "gruneisen_parameter": 0.76, "slope_cm-1_per_GPa": 2.0, "kinetic_energy_and_motion": "O 100%; bends PdO₄ groups"}, {"frequency_cm-1": 387, "symmetry": "B2g", "allowed_in": "Raman", "gruneisen_parameter": 0.82, "slope_cm-1_per_GPa": 2.3, "kinetic_energy_and_motion": "O 99%; bends PdO₄ groups"}, {"frequency_cm-1": 426, "symmetry": "Eu", "allowed_in": "infrared", "gruneisen_parameter": 1.47, "slope_cm-1_per_GPa": 4.5, "kinetic_energy_and_motion": "O 97%; stretches Gd–O"}, {"frequency_cm-1": 577, "symmetry": "B1u", "allowed_in": "neither Raman nor infrared", "gruneisen_parameter": 1.72, "slope_cm-1_per_GPa": 7.0, "kinetic_energy_and_motion": "O 86%; stretches Pd–O antisymmetrically"}, {"frequency_cm-1": 586, "symmetry": "A2u", "allowed_in": "infrared", "gruneisen_parameter": 1.66, "slope_cm-1_per_GPa": 6.9, "kinetic_energy_and_motion": "O 89%; stretches Pd–O antisymmetrically"}, {"frequency_cm-1": 604, "symmetry": "Eg", "allowed_in": "Raman", "gruneisen_parameter": 1.56, "slope_cm-1_per_GPa": 6.7, "kinetic_energy_and_motion": "O 100%; stretches Pd–O antisymmetrically"}, {"frequency_cm-1": 649, "symmetry": "Eu", "allowed_in": "infrared", "gruneisen_parameter": 1.32, "slope_cm-1_per_GPa": 6.1, "kinetic_energy_and_motion": "O 91%; stretches Pd–O antisymmetrically"}, {"frequency_cm-1": 685, "symmetry": "A1g", "allowed_in": "Raman", "gruneisen_parameter": 1.2, "slope_cm-1_per_GPa": 5.8, "kinetic_energy_and_motion": "O 100%; stretches Pd–O symmetrically"}, {"frequency_cm-1": 697, "symmetry": "B2g", "allowed_in": "Raman", "gruneisen_parameter": 1.18, "slope_cm-1_per_GPa": 5.8, "kinetic_energy_and_motion": "O 99%; stretches Pd–O symmetrically"}], "bulk_modulus_GPa": 141, "percent_change_of_axes_for_1_percent_of_volume": {"a": 0.36, "c": 0.28}}, "structure": {"cell": {"a": 6.608, "c": 5.882}, "sites": [["Ba", "2a", 0, 0, 0], ["Gd", "4h", 0.1736, 0.6736, 0.5], ["Pd", "2d", 0, 0.5, 0], ["O", "2b", 0, 0, 0.5], ["O", "8k", 0.3586, 0.8586, 0.2548]], "relaxed_in": "r²SCAN", "starting_structure": "a measured one from the Crystallography Open Database"}, "ground_state": {"method": "r²SCAN", "program": "dft", "energy_above_hull_meV_per_atom": 0, "magnetic_order": "antiferromagnetic"}, "notes_on_the_results": {"notes": ["A separate calculation of its harmonic spectrum, by frozen waves, found no imaginary mode at its own wavevectors."]}, "run_times": {"this_property": ["r²SCAN relaxation in a fixed cell, 5 runs (18 atoms, 144 k-points, spin-polarised): from 15 s (1 step) to 52 s (4 steps) on 16 vCPUs (AMD EPYC), summing to 2.7 min.", "r²SCAN finite-difference Γ-point phonons with their ground state, 3 runs (18 atoms, 54 k-points, spin-polarised): 3.1 to 9.3 min each on 16 vCPUs, summing to 19 min.", "Together these used 5.9 vCPU-hours."]}}